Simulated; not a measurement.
{"formula": "MgTe6O13", "space_group": "R-3", "property": "large polarons", "method": {"name": "r²SCAN, by Fröhlich's model and Feynman's solution of it, from the band masses, the Born charges and the vibrations at Γ", "program": "dft", "known_error": "In our tests on six simple semiconductors and halides, the electrons' coupling lay within 20% of the value that follows from measurements in five (listed by Devreese, arXiv:cond-mat/0004497) and was half of it in CuCl (whose measured phonon we took from memory), and holes, edges of d or f bands and compounds of Pb, Bi or Po weren't tested."}, "notes": ["Spin–orbit coupling is left out. Where an edge is made of the levels of Te, other than s levels, it can change that carrier's mass severalfold, and the other values change with the mass.", "Masses are in electron masses, at the polar phonons' energy from each band edge, and α is the Fröhlich coupling. The model leaves out short-range forces, which can trap a carrier whatever its α.", "Here k is in the reciprocal vectors of the cell that is given.", "The remaining notes are on the crystal's structure and ground state.", "The gap in r²SCAN is typically 20 to 30% too narrow, by our tests."], "structure": {"cell": {"a": 10.205, "c": 19.148}, "sites": [["Mg", "6c", 0, 0, 0.2434], ["Te", "18f", 0.0624, 0.2321, 0.9088], ["Te", "18f", 0.0832, 0.238, 0.4042], ["O", "6c", 0, 0, 0.412], ["O", "18f", 0.0021, 0.2524, 0.5528], ["O", "18f", 0.0516, 0.1921, 0.8136], ["O", "18f", 0.055, 0.183, 0.0693], ["O", "18f", 0.091, 0.8873, 0.307]], "relaxed_in": "r²SCAN", "starting_structure": "a measured one from the Crystallography Open Database"}, "values": {"electron_frohlich_coupling": 5.9, "electron_polaron_binding_meV": null, "electron_polaron_mass_m_e": null, "hole_frohlich_coupling": null, "hole_polaron_binding_meV": null, "hole_polaron_mass_m_e": null, "mean_longitudinal_polar_phonon_meV": 54}, "ground_state": {"method": "r²SCAN", "program": "dft", "energy_above_hull_meV_per_atom": 1, "magnetic_order": "none"}, "notes_on_the_results": {"notes": ["ε∞ is 4.74 and ε₀ is 24.2, and 1/ε∞ − 1/ε₀, as a mean over directions, is 0.167. The longitudinal polar modes that screen most lie between 22 and 93 meV. One mean stands for them only roughly.", "Electrons, at the zone-boundary point k = (0, 0, 1.5): the conductivity mass is 4.9, and α uses ⟨√m⟩² = 4.6. Summed over the polar modes, α is 5.90, and with a mean phonon of 54 meV the length √(ħ/2mω) is 3.9 Å. The polaron is bound by 358 meV, and its mass is 32. The polaron's binding and mass count as no value, since so strongly coupled a carrier may well trap itself and hop, which a large polaron's model doesn't describe.", "Holes, at a point near k = (0.4, 0.18, 0.49): the conductivity mass is 4.9, and α uses ⟨√m⟩² = 5.9. Summed over the polar modes, α is 6.68, and with a mean phonon of 54 meV the length √(ħ/2mω) is 3.4 Å. The polaron is bound by 416 meV, and its mass is 59. By direction and band, the masses run from about 3.2 to 20 or more, so one mass stands for them only roughly. The polaron's binding and mass are unsure, since so strongly coupled a carrier may well trap itself and hop, which a large polaron's model doesn't describe. None of these numbers for the holes counts as a value, since in some directions their band turns back short of the energy at which its mass is fitted, so that the fitted masses jump from one direction to the next.", "Each band within 0.12 eV of an edge is calculated out to 0.4 Å⁻¹ from it, and interpolated smoothly between the calculated directions. The conductivity mass is from the carriers' mean squared speed in those bands, by Boltzmann's weights. Their kT is set to two fifths of the phonons' energy, so that a parabolic band's current would be carried at that energy.", "For the coupling and the range of masses, a band is taken as a parabola in each direction, which understates α and the polaron's mass where it flattens further out. Where it doesn't reach the phonons' energy, the parabola is fitted where it comes nearest to that, and is rough. In the coupling, a split-off band counts by its Boltzmann factor at 300 K, or is left out if it's over 0.04 eV away and flat in some direction. A polaron's mass is the conductivity mass times the factor that Feynman's whole solution gives for the ellipsoid that best fits its band."]}, "run_times": {"this_property": ["r²SCAN DFPT Γ-point phonons, permittivity and Born charges with their ground state (40 atoms, 3×3×3 k-mesh, further k-points of its own for the field's response): 4.4 min on 16 vCPUs (Intel Xeon).", "r²SCAN single point with band energies, 3 runs (40 atoms, 3×3×3 k-mesh): from 6 s (bands at 1 k-point) to 1.9 min (bands at 393 k-points) on 16 vCPUs (Intel Xeon), summing to 2.9 min.", "Together these used 1.9 vCPU-hours."]}}